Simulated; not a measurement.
{"formula": "Ag5Cl2F3", "space_group": "C2/m", "property": "Bader charges", "method": {"name": "r²SCAN, with Bader's analysis of the density", "program": "our DFT code", "known_error": "In our tests on over 100 crystals, our DFT code's and VASP's mean charges of an element differed by 0.01 e in the median, and by about 0.3 e at most, in perchlorates, where our DFT code's match a calculation with all the electrons."}, "notes": ["A Bader charge is not an oxidation state: in a salt it's usually smaller, and in an alloy it also counts how the atoms share the space.", "Our own script averages the atoms' charges, and gives any maximum of the density on a bond between two like atoms of a non-metal or metalloid to those atoms.", "The remaining notes are on the crystal's structure and ground state.", "r²SCAN puts Cu's and Ag's filled d levels too high, so such a compound's gap is typically 1 to 2 eV too narrow, and can close."], "values": {"mean_charges_e": {"Ag": 0.69, "Cl": -0.58, "F": -0.75}, "mean_basin_volumes_Å3": {"Ag": 18.0, "Cl": 22.5, "F": 12.4}}, "structure": {"cell": {"a": 12.6, "b": 3.88, "c": 8.461, "beta": 123.68}, "sites": [["Ag", "2a", 0, 0, 0], ["Ag", "4i", 0.0952, 0, 0.442], ["Ag", "4i", 0.2923, 0, 0.1931], ["Cl", "4i", 0.338, 0, 0.7378], ["F", "2d", 0, 0.5, 0.5], ["F", "4i", 0.1144, 0, 0.8479]], "relaxed_in": "r²SCAN", "starting_structure": "a calculated one from the Alexandria database"}, "ground_state": {"method": "r²SCAN", "program": "our DFT code", "energy_above_hull_meV_per_atom": 4, "magnetic_order": "none"}, "run_times": {"this_property": ["Our DFT code, r²SCAN single point with Bader charges (10 atoms, 240 k-points): 25 s on 4 vCPUs (Intel Xeon)."]}}